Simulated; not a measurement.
{"formula": "Sc3Mg2Ni2", "space_group": "Cmmm", "property": "electric field gradients and quadrupole couplings", "method": {"name": "r²SCAN", "program": "our DFT code", "known_error": "In our tests on 74 crystals, none a known magnet or with a U, 83 quadrupole couplings lay typically 10% from the measured ones, but small ones can be far off, and in four salts with nearly degenerate d orbitals Fe's Mössbauer splittings were mostly 1.6 to 3 times too large."}, "notes": ["The gradients are for atoms at rest. Vzz is the tensor's principal value of largest size. A coupling is the size of eQVzz/h, for the isotope's tabulated quadrupole moment Q (Stone, IAEA, INDC(NDS)-0833, 2021). A site's number counts its element's sites in the structure's order.", "The gradient at Ni is less sure than the known error says. In our repeats of gradients over 0.3 × 10²¹ V/m² that passed our other checks, our DFT code's and VASP's sizes differed by over a quarter at 17 of 48 sites of Ni and 12 of 44 of Ir, against 4% of all others.", "The gradients are those of the magnetic state, whose order, uneven filling of the orbitals or slight distortion can give a site a gradient or an asymmetry that the structure's symmetry forbids. Where it makes a site's atoms differ, the largest is given. An NQR line leaves out the hyperfine field of that order, which would split it.", "The remaining notes are on the crystal's structure and ground state.", "r²SCAN can give a metal moments that are too large, or that the real one lacks, and can choose the wrong order."], "caution": "Some of these results are doubtful; see the notes after them.", "values": {"sites": {"Sc1": {"Vzz_1e21_V_per_m2": 0.42, "asymmetry": 0.43, "Vzz_axis": "along b", "isotope": "45Sc", "quadrupole_coupling_size_MHz": 2.23, "highest_NQR_line_MHz": 0.469}, "Sc2": {"Vzz_1e21_V_per_m2": 1.58, "asymmetry": 0.77, "Vzz_axis": "along b", "isotope": "45Sc", "quadrupole_coupling_size_MHz": 8.42, "highest_NQR_line_MHz": 1.69}, "Mg": {"Vzz_1e21_V_per_m2": -0.87, "asymmetry": 0.04, "isotope": "25Mg", "quadrupole_coupling_size_MHz": 4.21, "highest_NQR_line_MHz": 1.26}, "Ni": {"Vzz_1e21_V_per_m2": 4.25, "asymmetry": 0.81, "isotope": "61Ni", "quadrupole_coupling_size_MHz": 16.7, "highest_NQR_line_MHz": 9.19}}}, "structure": {"cell": {"a": 3.661, "b": 21.687, "c": 3.43}, "sites": [["Sc", "2a", 0, 0, 0], ["Sc", "4i", 0, 0.1801, 0], ["Mg", "4j", 0, 0.4115, 0.5], ["Ni", "4j", 0, 0.2838, 0.5]], "relaxed_in": "r²SCAN", "starting_structure": "a calculated one from the Alexandria database"}, "ground_state": {"method": "r²SCAN", "program": "our DFT code", "energy_above_hull_meV_per_atom": 44, "magnetic_order": "antiferromagnetic", "kind_of_order_is_decided_in_this_method": false}, "notes_on_the_results": {"notes": ["At Sc1, a coarser mesh of k-points changes the gradient by 7%.", "At Mg and Ni, a coarser mesh of k-points may change the gradient by up to a quarter, or by 0.04 × 10²¹ V/m² where it is small.", "Where the asymmetry is near 1, Vzz's sign and axis say little.", "The remaining notes are on the crystal's structure and ground state.", "The magnetic order is undecided, since the lowest states are too close to rank with confidence."]}, "run_times": {"this_property": ["Our DFT code, r²SCAN single point with electric field gradients, 2 runs (14 atoms, spin-polarised): 70 s (336 k-points) and 89 s (676 k-points) on 16 vCPUs (AMD EPYC)."]}}